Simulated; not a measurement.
{"material": "Si₀.₇₈₁₂₅Ge₀.₂₁₈₇₅/Si₀.₂₁₈₇₅Ge₀.₇₈₁₂₅ on Si₀.₇₈₁₂₅Ge₀.₂₁₈₇₅(110)", "family": "junctions of silicon, germanium and tin", "design": {"substrate": "Si0.78125Ge0.21875", "face": "110", "first": "Si0.78125Ge0.21875", "second": "Si0.21875Ge0.78125"}, "junction": "Si₀.₇₈₁₂₅Ge₀.₂₁₈₇₅/Si₀.₂₁₈₇₅Ge₀.₇₈₁₂₅ on Si₀.₇₈₁₂₅Ge₀.₂₁₈₇₅(110)", "substrate": "Si0.78125Ge0.21875", "face": "110", "method": "VASP. Each layer is strained to the substrate's lattice and relaxed in r²SCAN+rVV10. Its band edges are HSE06's, plus the shift that spin–orbit coupling gives the valence edge in r²SCAN. A superlattice of the two, relaxed in r²SCAN, lines them up. An alloy's conduction edge is the centre of its lowest unfolded valley. Its valence edge comes from the centre of its cell's three top levels, split again by the standard three-band formula, with its parents' calculated splitting under this strain and the cell's own strength of spin–orbit coupling.", "check_against_measurements": {"summary": "Against 19 measured junctions on (001), the barrier for holes missed by 0.10 eV on average, which passed narrowly. Most were measured by only one laboratory each, 17 have pure silicon as one side, and only three differ in tin, by up to 10%. The four barriers for electrons all join silicon to alloys with at most 35% germanium, so those in germanium-rich or tin alloys are unchecked, as are junctions of germanium with its tin alloys, the (110) face and the gaps.", "properties": {"barrier for holes": {"bar": "met", "least_change_taken_as_resolved": "0.2 eV"}, "barrier for electrons": {"bar": "missed, with only four measured junctions against the six needed, though those were 0.05 eV off on average", "least_change_taken_as_resolved": "0.2 eV"}}}, "limits": "The atoms are at rest and the interfaces abrupt. Each layer is taken as coherent and uniform, whether or not it could be grown so. This method's gaps are mostly too small, by up to about 0.3 eV in cubic III–V compounds, 0.5 in cubic II–VI ones and 0.9 in ZnO, so it can close a narrow gap that is really open. Against the centre of the top levels in cells of 256 atoms, in r²SCAN without spin–orbit coupling, an alloy's valence edge was mostly within 0.04 eV, but up to 0.12 too low in alloys of very unlike anions, whose highest, partly localised level lay up to 0.18 above it. The small cell also mixes the valleys, so the conduction edge can lie 0.3 eV above the cell's lowest level, and is then uncertain by about 0.1.", "definition": "A barrier is the step in energy that a carrier meets in passing from the first layer into the second, as the mean of the superlattice's two interfaces. For electrons it is the second layer's conduction edge less the first's, and for holes the first layer's valence edge less the second's.", "barriers_eV": {"HSE06": {"electrons": 0.157, "holes": -0.573}, "HSE06 with spin–orbit coupling": {"electrons": 0.157, "holes": -0.601}}, "alignment_as_calculated": "of type II, with electrons in the first layer and holes in the second, whose edges lie 0.45 eV apart, though its smaller barrier is near enough to zero for the method's error to change the type", "first_layer": {"material": "Si0.78125Ge0.21875", "cell": "one special quasirandom structure of 32 atoms", "unstrained_a_by_Vegards_law_A": 5.48, "mean_strain_in_plane_percent": 0.0, "strain_along_growth_axis_percent": -0.17, "mean_tensile_stress_in_plane_GPa": 0.2, "mean_bond_lengths_A": {"Ge–Ge": 2.432, "Si–Ge": 2.39, "Si–Si": 2.357}, "band_gap_eV": {"HSE06": 1.09, "HSE06 with spin–orbit coupling": 1.054}, "HSE06_valleys_above_conduction_edge_eV": {"Δ": [0.0, 0.0, 0.0], "X": [0.1, 0.12, 0.07], "L": [0.79, 0.79, 0.81, 0.82], "Γ": [2.05]}, "splitting_of_top_two_valence_bands_from_its_parents_under_this_strain_eV": 0.0, "small_cells_own_highest_level_above_the_valence_edge_eV": 0.009, "structure_before_relaxing": {"cell_A": [[7.75, 0.0, 0.0], [0.0, 10.96, 0.0], [0.0, 0.0, 7.75]], "symbols": ["Si", "Si", "Si", "Si", "Si", "Si", "Si", "Si", "Si", "Si", "Si", "Si", "Si", "Si", "Si", "Ge", "Si", "Si", "Ge", "Si", "Ge", "Si", "Si", "Si", "Si", "Si", "Ge", "Si", "Ge", "Ge", "Ge", "Si"], "positions_A": [[0.0, 0.0, 0.969], [0.0, 1.37, 2.906], [1.937, 2.74, 2.906], [1.937, 4.11, 0.969], [0.0, 0.0, 4.844], [0.0, 1.37, 6.781], [1.937, 2.74, 6.781], [1.937, 4.11, 4.844], [0.0, 5.48, 0.969], [0.0, 6.85, 2.906], [1.937, 8.22, 2.906], [1.937, 9.59, 0.969], [0.0, 5.48, 4.844], [0.0, 6.85, 6.781], [1.937, 8.22, 6.781], [1.937, 9.59, 4.844], [3.875, 0.0, 0.969], [3.875, 1.37, 2.906], [5.812, 2.74, 2.906], [5.812, 4.11, 0.969], [3.875, 0.0, 4.844], [3.875, 1.37, 6.781], [5.812, 2.74, 6.781], [5.812, 4.11, 4.844], [3.875, 5.48, 0.969], [3.875, 6.85, 2.906], [5.812, 8.22, 2.906], [5.812, 9.59, 0.969], [3.875, 5.48, 4.844], [3.875, 6.85, 6.781], [5.812, 8.22, 6.781], [5.812, 9.59, 4.844]]}, "structure_after_relaxing": {"cell_A": [[7.75, 0.0, 0.0], [0.0, 10.96, 0.0], [0.0, 0.0, 7.737]], "symbols": ["Si", "Si", "Si", "Si", "Si", "Si", "Si", "Si", "Si", "Si", "Si", "Si", "Si", "Si", "Si", "Ge", "Si", "Si", "Ge", "Si", "Ge", "Si", "Si", "Si", "Si", "Si", "Ge", "Si", "Ge", "Ge", "Ge", "Si"], "positions_A": [[0.009, 0.009, 0.968], [0.023, 1.356, 2.894], [1.926, 2.733, 2.895], [1.93, 4.1, 0.971], [-0.013, 0.029, 4.835], [-0.0, 1.376, 6.777], [1.93, 2.739, 6.777], [1.911, 4.075, 4.833], [0.007, 5.469, 0.965], [0.02, 6.82, 2.894], [1.93, 8.197, 2.869], [1.929, 9.594, 0.967], [0.012, 5.473, 4.839], [0.025, 6.826, 6.778], [1.906, 8.219, 6.801], [1.907, 9.566, 4.835], [3.864, 0.005, 0.964], [3.85, 1.38, 2.875], [5.822, 2.739, 2.891], [5.82, 4.131, 0.947], [3.888, 0.024, 4.84], [3.874, 1.401, 6.797], [5.819, 2.746, 6.781], [5.84, 4.106, 4.856], [3.869, 5.45, 0.987], [3.855, 6.845, 2.873], [5.82, 8.22, 2.893], [5.819, 9.642, 0.971], [3.866, 5.454, 4.813], [3.852, 6.854, 6.798], [5.848, 8.244, 6.777], [5.839, 9.616, 4.83]]}}, "second_layer": {"material": "Si0.21875Ge0.78125", "cell": "one special quasirandom structure of 32 atoms", "unstrained_a_by_Vegards_law_A": 5.602, "mean_strain_in_plane_percent": -2.18, "strain_along_growth_axis_percent": 0.95, "mean_tensile_stress_in_plane_GPa": -4.2, "mean_bond_lengths_A": {"Ge–Ge": 2.416, "Si–Ge": 2.375, "Si–Si": 2.35}, "band_gap_eV": {"HSE06": 0.674, "HSE06 with spin–orbit coupling": 0.61}, "HSE06_valleys_above_conduction_edge_eV": {"Δ": [0.25, 0.25, 0.0], "X": [0.38, 0.38, 0.0], "L": [0.62, 0.62, 0.2, 0.2], "Γ": [1.07]}, "splitting_of_top_two_valence_bands_from_its_parents_under_this_strain_eV": 0.119, "small_cells_own_highest_level_above_the_valence_edge_eV": -0.009, "structure_before_relaxing": {"cell_A": [[7.75, 0.0, 0.0], [0.0, 10.96, 0.0], [0.0, 0.0, 8.028]], "symbols": ["Ge", "Si", "Ge", "Si", "Si", "Si", "Ge", "Ge", "Ge", "Si", "Ge", "Si", "Ge", "Ge", "Ge", "Ge", "Ge", "Ge", "Si", "Ge", "Ge", "Ge", "Ge", "Ge", "Ge", "Ge", "Ge", "Ge", "Ge", "Ge", "Ge", "Ge"], "positions_A": [[0.0, 0.0, 1.003], [0.0, 1.37, 3.01], [1.937, 2.74, 3.01], [1.937, 4.11, 1.003], [0.0, 0.0, 5.017], [0.0, 1.37, 7.024], [1.937, 2.74, 7.024], [1.937, 4.11, 5.017], [0.0, 5.48, 1.003], [0.0, 6.85, 3.01], [1.937, 8.22, 3.01], [1.937, 9.59, 1.003], [0.0, 5.48, 5.017], [0.0, 6.85, 7.024], [1.937, 8.22, 7.024], [1.937, 9.59, 5.017], [3.875, 0.0, 1.003], [3.875, 1.37, 3.01], [5.812, 2.74, 3.01], [5.812, 4.11, 1.003], [3.875, 0.0, 5.017], [3.875, 1.37, 7.024], [5.812, 2.74, 7.024], [5.812, 4.11, 5.017], [3.875, 5.48, 1.003], [3.875, 6.85, 3.01], [5.812, 8.22, 3.01], [5.812, 9.59, 1.003], [3.875, 5.48, 5.017], [3.875, 6.85, 7.024], [5.812, 8.22, 7.024], [5.812, 9.59, 5.017]]}, "structure_after_relaxing": {"cell_A": [[7.75, 0.0, 0.0], [0.0, 10.96, 0.0], [0.0, 0.0, 7.998]], "symbols": ["Ge", "Si", "Ge", "Si", "Si", "Si", "Ge", "Ge", "Ge", "Si", "Ge", "Si", "Ge", "Ge", "Ge", "Ge", "Ge", "Ge", "Si", "Ge", "Ge", "Ge", "Ge", "Ge", "Ge", "Ge", "Ge", "Ge", "Ge", "Ge", "Ge", "Ge"], "positions_A": [[0.02, 0.042, 1.003], [-0.016, 1.358, 3.017], [1.906, 2.748, 2.975], [1.921, 4.09, 1.005], [0.002, 0.065, 4.995], [0.008, 1.338, 6.98], [1.901, 2.754, 7.024], [1.927, 4.088, 4.995], [0.021, 5.489, 1.032], [0.009, 6.841, 2.992], [1.904, 8.247, 2.974], [1.921, 9.592, 1.006], [0.002, 5.514, 4.966], [0.003, 6.829, 7.005], [1.929, 8.265, 7.022], [1.899, 9.61, 4.992], [3.852, -0.012, 1.008], [3.891, 1.38, 2.991], [5.842, 2.716, 2.999], [5.831, 4.061, 1.031], [3.873, 0.019, 4.991], [3.867, 1.359, 7.007], [5.848, 2.725, 6.997], [5.826, 4.07, 4.966], [3.856, 5.449, 1.004], [3.866, 6.843, 2.994], [5.846, 8.216, 3.001], [5.825, 9.582, 1.004], [3.876, 5.48, 4.995], [3.87, 6.836, 7.003], [5.82, 8.238, 6.996], [5.85, 9.609, 4.994]]}}, "superlattice_before_relaxing": {"cell_A": [[7.75, 0.0, 0.0], [0.0, 10.96, 0.0], [0.0, 0.0, 31.469]], "symbols": ["Si", "Si", "Si", "Si", "Si", "Si", "Si", "Si", "Si", "Si", "Si", "Si", "Si", "Si", "Si", "Ge", "Si", "Si", "Ge", "Si", "Ge", "Si", "Si", "Si", "Si", "Si", "Ge", "Si", "Ge", "Ge", "Ge", "Si", "Si", "Si", "Si", "Si", "Si", "Si", "Si", "Si", "Si", "Si", "Si", "Si", "Si", "Si", "Si", "Ge", "Si", "Si", "Ge", "Si", "Ge", "Si", "Si", "Si", "Si", "Si", "Ge", "Si", "Ge", "Ge", "Ge", "Si", "Ge", "Si", "Ge", "Si", "Si", "Si", "Ge", "Ge", "Ge", "Si", "Ge", "Si", "Ge", "Ge", "Ge", "Ge", "Ge", "Ge", "Si", "Ge", "Ge", "Ge", "Ge", "Ge", "Ge", "Ge", "Ge", "Ge", "Ge", "Ge", "Ge", "Ge", "Ge", "Si", "Ge", "Si", "Si", "Si", "Ge", "Ge", "Ge", "Si", "Ge", "Si", "Ge", "Ge", "Ge", "Ge", "Ge", "Ge", "Si", "Ge", "Ge", "Ge", "Ge", "Ge", "Ge", "Ge", "Ge", "Ge", "Ge", "Ge", "Ge", "Ge"], "positions_A": [[0.009, 0.009, 0.968], [0.023, 1.356, 2.894], [1.926, 2.733, 2.895], [1.93, 4.1, 0.971], [7.737, 0.029, 4.835], [7.75, 1.376, 6.777], [1.93, 2.739, 6.777], [1.911, 4.075, 4.833], [0.007, 5.469, 0.965], [0.02, 6.82, 2.894], [1.93, 8.197, 2.869], [1.929, 9.594, 0.967], [0.012, 5.473, 4.839], [0.025, 6.826, 6.778], [1.906, 8.219, 6.801], [1.907, 9.566, 4.835], [3.864, 0.005, 0.964], [3.85, 1.38, 2.875], [5.822, 2.739, 2.891], [5.82, 4.131, 0.947], [3.888, 0.024, 4.84], [3.874, 1.401, 6.797], [5.819, 2.746, 6.781], [5.84, 4.106, 4.856], [3.869, 5.45, 0.987], [3.855, 6.845, 2.873], [5.82, 8.22, 2.893], [5.819, 9.642, 0.971], [3.866, 5.454, 4.813], [3.852, 6.854, 6.798], [5.848, 8.244, 6.777], [5.839, 9.616, 4.83], [0.009, 0.009, 8.705], [0.023, 1.356, 10.631], [1.926, 2.733, 10.632], [1.93, 4.1, 8.708], [7.737, 0.029, 12.571], [7.75, 1.376, 14.514], [1.93, 2.739, 14.514], [1.911, 4.075, 12.57], [0.007, 5.469, 8.702], [0.02, 6.82, 10.631], [1.93, 8.197, 10.606], [1.929, 9.594, 8.704], [0.012, 5.473, 12.576], [0.025, 6.826, 14.515], [1.906, 8.219, 14.538], [1.907, 9.566, 12.572], [3.864, 0.005, 8.701], [3.85, 1.38, 10.612], [5.822, 2.739, 10.628], [5.82, 4.131, 8.684], [3.888, 0.024, 12.577], [3.874, 1.401, 14.534], [5.819, 2.746, 14.518], [5.84, 4.106, 12.593], [3.869, 5.45, 8.724], [3.855, 6.845, 10.61], [5.82, 8.22, 10.63], [5.819, 9.642, 8.708], [3.866, 5.454, 12.55], [3.852, 6.854, 14.535], [5.848, 8.244, 14.514], [5.839, 9.616, 12.567], [0.02, 0.042, 16.477], [7.734, 1.358, 18.491], [1.906, 2.748, 18.448], [1.921, 4.09, 16.478], [0.002, 0.065, 20.469], [0.008, 1.338, 22.454], [1.901, 2.754, 22.498], [1.927, 4.088, 20.469], [0.021, 5.489, 16.506], [0.009, 6.841, 18.466], [1.904, 8.247, 18.448], [1.921, 9.592, 16.48], [0.002, 5.514, 20.44], [0.003, 6.829, 22.479], [1.929, 8.265, 22.496], [1.899, 9.61, 20.466], [3.852, 10.948, 16.482], [3.891, 1.38, 18.465], [5.842, 2.716, 18.473], [5.831, 4.061, 16.505], [3.873, 0.019, 20.465], [3.867, 1.359, 22.481], [5.848, 2.725, 22.471], [5.826, 4.07, 20.44], [3.856, 5.449, 16.478], [3.866, 6.843, 18.468], [5.846, 8.216, 18.475], [5.825, 9.582, 16.478], [3.876, 5.48, 20.469], [3.87, 6.836, 22.477], [5.82, 8.238, 22.47], [5.85, 9.609, 20.468], [0.02, 0.042, 24.474], [7.734, 1.358, 26.489], [1.906, 2.748, 26.446], [1.921, 4.09, 24.476], [0.002, 0.065, 28.467], [0.008, 1.338, 30.452], [1.901, 2.754, 30.495], [1.927, 4.088, 28.467], [0.021, 5.489, 24.504], [0.009, 6.841, 26.464], [1.904, 8.247, 26.446], [1.921, 9.592, 24.478], [0.002, 5.514, 28.438], [0.003, 6.829, 30.476], [1.929, 8.265, 30.494], [1.899, 9.61, 28.463], [3.852, 10.948, 24.48], [3.891, 1.38, 26.463], [5.842, 2.716, 26.471], [5.831, 4.061, 24.502], [3.873, 0.019, 28.463], [3.867, 1.359, 30.479], [5.848, 2.725, 30.469], [5.826, 4.07, 28.438], [3.856, 5.449, 24.476], [3.866, 6.843, 26.466], [5.846, 8.216, 26.472], [5.825, 9.582, 24.476], [3.876, 5.48, 28.466], [3.87, 6.836, 30.475], [5.82, 8.238, 30.468], [5.85, 9.609, 28.466]]}, "superlattice_after_relaxing": {"cell_A": [[7.75, 0.0, 0.0], [0.0, 10.96, 0.0], [0.0, 0.0, 31.469]], "symbols": ["Si", "Si", "Si", "Si", "Si", "Si", "Si", "Si", "Si", "Si", "Si", "Si", "Si", "Si", "Si", "Ge", "Si", "Si", "Ge", "Si", "Ge", "Si", "Si", "Si", "Si", "Si", "Ge", "Si", "Ge", "Ge", "Ge", "Si", "Si", "Si", "Si", "Si", "Si", "Si", "Si", "Si", "Si", "Si", "Si", "Si", "Si", "Si", "Si", "Ge", "Si", "Si", "Ge", "Si", "Ge", "Si", "Si", "Si", "Si", "Si", "Ge", "Si", "Ge", "Ge", "Ge", "Si", "Ge", "Si", "Ge", "Si", "Si", "Si", "Ge", "Ge", "Ge", "Si", "Ge", "Si", "Ge", "Ge", "Ge", "Ge", "Ge", "Ge", "Si", "Ge", "Ge", "Ge", "Ge", "Ge", "Ge", "Ge", "Ge", "Ge", "Ge", "Ge", "Ge", "Ge", "Ge", "Si", "Ge", "Si", "Si", "Si", "Ge", "Ge", "Ge", "Si", "Ge", "Si", "Ge", "Ge", "Ge", "Ge", "Ge", "Ge", "Si", "Ge", "Ge", "Ge", "Ge", "Ge", "Ge", "Ge", "Ge", "Ge", "Ge", "Ge", "Ge", "Ge"], "positions_A": [[0.008, -0.002, 0.954], [0.022, 1.358, 2.877], [1.927, 2.732, 2.902], [1.931, 4.116, 0.998], [7.736, 0.032, 4.823], [7.75, 1.376, 6.771], [1.93, 2.737, 6.78], [1.909, 4.071, 4.839], [0.006, 5.461, 0.998], [0.02, 6.819, 2.91], [1.928, 8.19, 2.875], [1.932, 9.602, 0.992], [0.012, 5.469, 4.848], [0.026, 6.825, 6.781], [1.905, 8.22, 6.802], [1.906, 9.568, 4.836], [3.866, -0.016, 1.006], [3.852, 1.386, 2.886], [5.822, 2.741, 2.895], [5.819, 4.144, 0.964], [3.888, 0.026, 4.844], [3.874, 1.402, 6.8], [5.819, 2.745, 6.783], [5.841, 4.105, 4.86], [3.869, 5.459, 0.974], [3.855, 6.846, 2.866], [5.822, 8.214, 2.897], [5.817, 9.635, 0.98], [3.864, 5.45, 4.806], [3.85, 6.853, 6.792], [5.85, 8.244, 6.773], [5.84, 9.619, 4.828], [0.009, 0.01, 8.7], [0.024, 1.355, 10.628], [1.927, 2.73, 10.627], [1.93, 4.099, 8.707], [7.741, 0.024, 12.567], [7.755, 1.388, 14.493], [1.926, 2.748, 14.502], [1.911, 4.076, 12.558], [0.007, 5.468, 8.701], [0.021, 6.821, 10.625], [1.93, 8.195, 10.604], [1.929, 9.596, 8.705], [0.017, 5.469, 12.562], [0.031, 6.826, 14.487], [1.9, 8.224, 14.544], [1.909, 9.564, 12.571], [3.865, 0.005, 8.697], [3.851, 1.38, 10.603], [5.823, 2.74, 10.631], [5.821, 4.13, 8.685], [3.885, 0.024, 12.564], [3.869, 1.418, 14.502], [5.822, 2.728, 14.495], [5.84, 4.114, 12.593], [3.869, 5.449, 8.719], [3.855, 6.846, 10.603], [5.82, 8.221, 10.625], [5.82, 9.642, 8.703], [3.861, 5.454, 12.542], [3.846, 6.858, 14.523], [5.853, 8.215, 14.479], [5.839, 9.621, 12.56], [0.023, 0.055, 16.49], [7.736, 1.356, 18.506], [1.904, 2.748, 18.44], [1.919, 4.072, 16.451], [0.003, 0.064, 20.479], [0.007, 1.337, 22.46], [1.899, 2.755, 22.495], [1.927, 4.091, 20.463], [0.023, 5.495, 16.471], [0.011, 6.84, 18.446], [1.905, 8.254, 18.438], [1.918, 9.586, 16.455], [0.002, 5.518, 20.429], [0.004, 6.828, 22.476], [1.928, 8.265, 22.496], [1.898, 9.608, 20.463], [3.849, 10.971, 16.435], [3.89, 1.373, 18.45], [5.844, 2.714, 18.467], [5.833, 4.046, 16.487], [3.873, 0.019, 20.459], [3.866, 1.359, 22.479], [5.849, 2.727, 22.469], [5.825, 4.07, 20.435], [3.854, 5.438, 16.494], [3.865, 6.843, 18.474], [5.845, 8.221, 18.467], [5.828, 9.591, 16.469], [3.875, 5.484, 20.475], [3.87, 6.836, 22.484], [5.82, 8.239, 22.474], [5.852, 9.606, 20.469], [0.021, 0.043, 24.48], [7.734, 1.358, 26.492], [1.904, 2.751, 26.452], [1.92, 4.089, 24.478], [-0.003, 0.072, 28.473], [0.001, 1.326, 30.472], [1.904, 2.743, 30.507], [1.925, 4.088, 28.48], [0.022, 5.489, 24.506], [0.01, 6.838, 26.471], [1.902, 8.249, 26.448], [1.921, 9.592, 24.478], [-0.003, 5.52, 28.455], [-0.001, 6.827, 30.508], [1.933, 8.261, 30.488], [1.896, 9.614, 28.465], [3.851, 10.949, 24.484], [3.891, 1.381, 26.472], [5.844, 2.716, 26.47], [5.831, 4.061, 24.503], [3.877, 0.021, 28.477], [3.874, 1.344, 30.512], [5.846, 2.746, 30.495], [5.827, 4.061, 28.441], [3.854, 5.449, 24.483], [3.864, 6.843, 26.474], [5.847, 8.214, 26.479], [5.826, 9.581, 24.481], [3.88, 5.479, 28.475], [3.876, 6.832, 30.49], [5.817, 8.265, 30.503], [5.853, 9.603, 28.475]]}, "run_times": ["r²SCAN+rVV10 relaxation of a strained layer in VASP, 2 runs (32 atoms): 740 to 2,493 s each on 16 vCPUs (AMD EPYC).", "r²SCAN and HSE06 levels of a strained layer in VASP, 2 runs (32 atoms): 787 to 3,518 s each on 16 vCPUs (AMD EPYC).", "r²SCAN levels of a strained layer, without and with spin–orbit coupling, in VASP, 2 runs (32 atoms): 693 to 737 s each on 16 vCPUs (Intel Xeon).", "r²SCAN relaxation of the superlattice in VASP (128 atoms): 5,709 s on 60 vCPUs (AMD EPYC)."]}